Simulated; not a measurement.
{"formula": "InGaAs2", "space_group": "P-4m2", "property": "point defect", "of": {"defect": "Ga on In's site"}, "method": {"name": "HSE06 supercell at one k-point, with the atoms held where r²SCAN+rVV10 left them after a search in PBEsol, and corrected for its size", "program": "VASP 6.6.1, with our DFT code for the band gap and the permittivities, and pydefect 0.10.1 for the correction", "known_error": "This sort of defect wasn't checked systematically, but donors' levels deeper than 0.1 eV were 0.3 eV from measured ones on average, and anion vacancies' 0.5 eV."}, "notes": ["VASP then ran HSE06 on one of the defect's structures and on the perfect cell, with the atoms held. Those are the states that were stable in r²SCAN or might become so, and the hybrid hasn't tested any other charge. The valence-band top is the perfect cell's highest level, moved by r²SCAN's step from its k-point to the true top, and the gap of 0.7 eV is HSE06's by our DFT code.", "An electron that might trap itself beside it wasn't sought. Only the nearest neighbours are listed, so longer bonds may be left out."], "caution": "Some of these results are doubtful; see the notes after them.", "values": {"host_band_gap_eV": 0.7, "stable_charges": [0], "transition_levels": []}, "structure": {"cell": {"a": 4.136, "c": 5.898}, "sites": [["In", "1a", 0, 0, 0], ["Ga", "1c", 0.5, 0.5, 0.5], ["As", "2g", 0, 0.5, 0.2702]], "relaxed_in": "r²SCAN+rVV10", "starting_structure": "a calculated one from the Materials Project"}, "ground_state": {"method": "r²SCAN+rVV10", "program": "our DFT code", "energy_above_hull_meV_per_atom": 23, "magnetic_order": "none"}, "notes_on_the_results": {"notes": ["Charges from +2 to −2 were calculated, in a supercell of 48 atoms whose images lie 11.0 Å apart. There, at one mean-value k-point, away from Γ, VASP relaxed 13 defect structures with PBEsol, and then, with r²SCAN+rVV10, the best at each charge that the defect held. A relaxation stops, often at its first step in the second functional, once it is predicted to gain under 4 meV more in the first or 8 meV in the second, and that gain is counted. One that runs out of steps may have up to 50 meV left. The size correction (after Kumagai and Oba) uses a static permittivity of 14.7 to 15.3 by axis. Across a direct gap of only 0.37 eV that permittivity may be too large, and so the correction too small.", "The defect is neutral at every Fermi level, with no level found in the gap. No positive state was found to be stable in the gap. No negative state was found to be stable in the gap.", "Counting from the valence-band top, the study from r²SCAN+rVV10's energies, in the same gap, has no level in the gap.", "At a charge of 0, it has 4 As at 2.47 Å, where In had 4 As at 2.61 Å.", "The remaining notes are on the crystal's structure and ground state.", "Another structure of this formula, one from Alexandria in space group I-42d, lies 15 meV per atom below the crystal.", "In r²SCAN+rVV10, a gap as narrow as this crystal's is often half the real one, or less."]}, "run_times": {"this_property": ["Our DFT code, r²SCAN single point, 2 runs (4 atoms): 5 s (96 k-points) and 10 s (392 k-points) on 4 vCPUs (AMD EPYC).", "Our DFT code, r²SCAN single point with band energies, 4 runs (4 atoms): from 6 s (216 k-points, bands at 3 k-points) to 14 s (216 k-points, bands at 138 k-points) on 4 vCPUs (AMD EPYC), summing to 34 s.", "Our DFT code, HSE06 single point with band energies (4 atoms, 245 k-points, bands at 1 k-point): 33 s on 16 vCPUs (AMD EPYC).", "Our DFT code, r²SCAN DFPT Γ-point phonons, permittivity and Born charges with their ground state (4 atoms, 392 k-points, further k-points of its own for the field's response): 38 s on 16 vCPUs (AMD EPYC).", "pydefect, finite-size charge corrections, 12 runs: 2 to 3 s each on 4 vCPUs (AMD EPYC), summing to 33 s.", "Its runs, timed or not, include those on the perfect crystal, and the semilocal search for the defect's structures."]}}